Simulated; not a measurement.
{"material": "amorphous Ge₂₁Sb₁₃Te₆₆", "nominal_atomic_percent": {"Ge": 21.0, "Sb": 13.0, "Te": 66.0}, "how_its_cells_were_made": "A learned potential (a NEP) cooled 6 melts of about 100 atoms (starting temperature 1200 K) at 0.7 to 2.1 K/ps, under 0.3 GPa, and another, PET-MAD, annealed them. VASP, in r²SCAN+rVV10 without spin, then relaxed each glass's atoms and volume at 0 K. The melts were cooled under a load, which was chosen to bring six trial glasses near their measured densities. So fast a quench leaves more disorder than a real glass has, and the composition may really crystallise or unmix.", "cell": "Number 5 of 6. One cell's values scatter about the glass's.", "atoms_in_the_cell": {"Ge": 21, "Sb": 12, "Te": 65}, "structure": {"method": "A learned potential's quench, last relaxed in r²SCAN+rVV10 by our DFT code.", "cubic_cell_side_angstrom": 15.073, "positions_angstrom": {"Ge": [[11.58, 3.19, 0.03], [10.81, 3.03, 5.41], [12.37, 15.03, 5.64], [5.86, 0.89, 0.37], [12.18, 10.24, 8.71], [3.95, 11.9, 8.57], [3.62, 0.6, 9.04], [14.94, 0.33, 3.35], [0.54, 11.76, 1.41], [10.56, 5.63, 2.88], [2.87, 12.64, 0.68], [14.65, 8.13, 2.47], [7.91, 7.77, 9.71], [3.67, 5.28, 2.51], [12.06, 9.88, 0.59], [13.34, 0.46, 13.69], [1.46, 0.77, 0.09], [5.05, 10.71, 12.35], [1.99, 4.13, 9.0], [8.52, 5.4, 7.09], [11.48, 12.03, 12.7]], "Sb": [[15.06, 4.1, 3.47], [3.35, 14.24, 12.36], [4.67, 8.5, 0.9], [5.76, 2.95, 11.41], [9.89, 1.23, 12.15], [7.0, 8.69, 6.05], [8.87, 0.16, 5.35], [13.61, 4.0, 11.9], [6.88, 11.86, 1.36], [10.3, 13.35, 8.96], [13.46, 11.53, 4.56], [6.03, 12.63, 5.31]], "Te": [[2.74, 11.61, 10.91], [9.6, 10.64, 8.54], [14.22, 6.53, 13.19], [11.63, 1.39, 3.51], [5.54, 14.81, 10.58], [9.57, 3.44, 1.78], [13.05, 12.59, 9.37], [9.61, 7.61, 6.26], [1.02, 8.32, 9.57], [0.84, 9.8, 7.17], [6.83, 14.65, 3.47], [3.09, 9.54, 13.83], [7.38, 2.46, 13.73], [12.16, 9.27, 3.15], [4.36, 3.04, 3.62], [1.54, 0.54, 10.58], [5.51, 9.06, 10.13], [11.92, 5.35, 5.23], [0.37, 6.64, 4.79], [6.28, 6.13, 8.11], [3.26, 13.96, 7.13], [13.59, 13.36, 2.06], [3.62, 1.76, 14.05], [10.74, 12.98, 5.47], [2.06, 2.94, 5.12], [11.16, 7.74, 14.45], [14.41, 2.44, 0.09], [6.13, 13.55, 14.19], [13.01, 9.17, 6.53], [10.39, 11.79, 0.16], [5.07, 5.7, 0.34], [0.91, 10.4, 3.72], [7.09, 9.43, 14.88], [8.03, 10.84, 4.4], [1.83, 6.48, 12.42], [2.39, 14.81, 2.34], [14.5, 10.08, 14.73], [8.73, 7.5, 2.18], [7.89, 6.69, 12.19], [12.75, 0.8, 11.19], [12.8, 8.56, 10.62], [10.83, 4.21, 12.71], [3.64, 10.04, 6.83], [10.5, 9.48, 12.03], [11.47, 1.6, 7.51], [12.66, 5.96, 1.37], [13.52, 5.14, 9.28], [10.88, 0.47, 14.78], [6.53, 6.99, 3.78], [9.26, 13.31, 11.7], [1.48, 4.8, 1.24], [14.85, 14.31, 5.86], [0.37, 13.85, 13.75], [3.04, 7.31, 4.14], [8.22, 3.5, 5.27], [6.52, 11.44, 9.07], [7.28, 14.31, 7.46], [4.21, 2.96, 8.13], [9.87, 4.44, 9.13], [2.72, 6.51, 8.33], [4.36, 11.42, 2.65], [14.85, 3.07, 8.0], [8.01, 2.44, 9.58], [2.0, 3.82, 11.62], [5.35, 5.74, 11.99]]}}, "density": {"method": "The volume that VASP's r²SCAN+rVV10 gave after the learned potential's quench.", "known_error": "It was about 4% under the measured density in 32 chalcogenide glasses and films.", "g_per_cm3": 5.47}, "thermal_conductivity": {"method": "Calculated by the harmonic theory of Allen and Feldman, in r²SCAN+rVV10 without spin, by our plane-wave PAW DFT code. That relaxed the cell's atoms again at its volume, to 0.003 eV/Å, and found its force constants by perturbation theory, at 300 eV and Γ. They were interpolated to 4×4×4 wavevectors. The long-ranged forces of the Born charges are left out in this cell, where the filled and empty levels at that k-point, which may be a defect's, lie within 0.5 eV, and the levels there are smeared by 0.05 eV. A mode's diffusivity sums its couplings to the others by the heat flux, and we gave that sum's delta function a Gaussian's standard deviation of 0.28 meV, which is four spacings of the lower half of the modes. The modes have Bose–Einstein statistics, and the structure is frozen at every temperature. Anharmonicity, the long free paths of sound waves, any electrons' heat and a film's interfaces are left out.", "known_error": "It usually reads low, and it failed its check on changes. For about 35 chalcogenide glasses and films at room temperature, it gave a median of about 0.75 of the measured value, and 0.6 to 1.15 for eight in ten. Most bulk selenides read about 0.7, as did Ge₂Sb₂Te₅, the best-measured film, while one laboratory's films and two Te-rich glasses mostly read high. It followed the changes among bulk Ge–Ga–Se glasses, but among like tellurides it did worse than assuming none. Other temperatures are unchecked, and many such glasses soften or crystallise below 600 K.", "at_300_k_w_per_m_k": 0.126, "along_x_y_and_z_at_300_k_w_per_m_k": [0.119, 0.138, 0.12], "by_temperature_w_per_m_k": {"100 K": 0.119, "150 K": 0.123, "200 K": 0.124, "250 K": 0.125, "300 K": 0.126, "400 K": 0.126, "500 K": 0.126, "600 K": 0.126}}, "notes_on_the_results": {"remarks": ["1 of the 6 melts showed Bragg peaks at first, and ended amorphous only when cooled again, faster."]}, "run_times": ["r²SCAN+rVV10 relaxation, perturbation theory and Allen–Feldman sums in our DFT code (98 atoms): 2,734 s on 16 vCPUs (AMD EPYC)."]}